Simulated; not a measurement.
{"formula": "Th2S3", "space_group": "Pnma", "property": "relaxed structure and ground state", "method": {"name": "revPBE", "program": "dft", "in_general": "The crystal is relaxed with density functional theory in a plane-wave PAW code, using revPBE, a GGA functional, with spin. DFT starts from a learned potential's guess (PET-MAD or PET-OMat) where that lies near the starting structure, and from the starting structure too where the guess goes far. A few collinear magnetic orders are tried wherever a moment survives, and the relaxation keeps the starting symmetry unless such an order lowers it. All this is at 0 K, for perfectly ordered crystals, without zero-point energy, spin–orbit coupling, a Hubbard U or long-range dispersion forces."}, "notes": ["Thorium has no stable isotope, so this crystal is radioactive."], "values": {"volume_Å3_per_atom": 23.7, "density_g_per_cm3": 7.85, "formation_energy_eV_per_atom": -1.884, "band_gap_eV": 0.0, "magnetic_order": "none"}, "structure": {"cell": {"a": 10.913, "b": 3.945, "c": 11.008}, "sites": [["Th", "4c", 0.0158, 0.25, 0.1833], ["Th", "4c", 0.195, 0.25, 0.5135], ["S", "4c", 0.125, 0.25, 0.9444], ["S", "4c", 0.2792, 0.25, 0.2013], ["S", "4c", 0.4473, 0.25, 0.8754]], "relaxed_in": "revPBE", "starting_structure": "a calculated one from the Materials Project", "before_relaxation": {"space_group": "Pnma", "cell": {"a": 10.877, "b": 3.933, "c": 10.972}, "sites": [["Th", "4c", 0.0184, 0.25, 0.1841], ["Th", "4c", 0.1953, 0.25, 0.5145], ["S", "4c", 0.1241, 0.25, 0.9446], ["S", "4c", 0.2811, 0.25, 0.2023], ["S", "4c", 0.4469, 0.25, 0.8764]]}}, "notes_on_the_results": {"notes": ["Relaxed Th₂S₃: space group Pnma, 20 atoms in the primitive cell, 23.70 Å³ per atom, 7.85 g/cm³", "Neighbours: Th1 has 7 S at 2.87 to 2.92 Å and 2 Th at 3.95 Å. Th2 has 8 S (7 at 2.87 to 2.97 and 1 at 3.56 Å). S1 has 5 Th (2 at 2.87 and 3 at 2.89 Å). S2 has 5 Th (2 at 2.87, 2 at 2.88 and 1 at 3.56 Å). S3 has 5 Th (2 at 2.92, 2 at 2.93 and 1 at 2.97 Å).", "Formation energy: −1.884 eV per atom, from fcc Th (space group Fm-3m) and orthorhombic S₈ (space group Fddd).", "Magnetism: no moments. No lower state came from starting with parallel or opposed spins.", "Band gap (revPBE): none, so it is a metal. The density of states at the Fermi level, averaged over about 0.1 eV, is 0.66 per eV per atom."]}, "run_times": {"this_calculation": ["revPBE single point, 2 runs (20 atoms): 26 s (84 k-points, light settings) and 58 s (24 k-points, spin-polarised) on 4 vCPUs (Intel Xeon).", "revPBE single point, 10 runs (20 atoms): from 15 s to 56 s (both of those: 84 k-points, spin-polarised, light settings) on 16 vCPUs, summing to 4.4 min.", "revPBE relaxation (20 atoms, 90 k-points, 6 steps): 18 s on 16 vCPUs (Intel Xeon).", "revPBE single point with band energies (20 atoms, 90 k-points, bands at 120 k-points): 20 s on 16 vCPUs (AMD EPYC).", "Together these used 86 vCPU-minutes."]}}